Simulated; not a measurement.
{"formula": "GdFe3(BO3)4", "space_group": "R32", "property": "the paramagnet's gap, local moments and mass enhancement, from its d electrons' repulsion", "method": {"name": "DFT+DMFT, starting from the crystal as relaxed in r²SCAN+U (U = 2.5 eV on Fe)", "program": "w2dynamics 1.1.5; Quantum ESPRESSO 7.5; TRIQS 4.0.2", "settings": {"double_counting": "following", "bands": "pbesol", "kelvin": 600, "anion_u": true}, "run_in": "PBEsol+DMFT at 600 K", "by_quantity": ["band gap: PBEsol+DMFT at 600 K, paramagnetic"], "in_general": "Dynamical mean-field theory solves open d shells' density–density repulsion by quantum Monte Carlo, without magnetic order, spin–orbit coupling or correlations between atoms. It starts from DFT, with a fixed U lowering anions' p levels. U is from linear response (±0.5 eV), and J 70% of the atom's. Gaps are mostly within 1 eV of measurement (Fe₂O₃'s is nearly doubled), γ within about threefold. Some Mott insulators stay metallic. This calculation starts from PBEsol's bands. In our tests its gaps on r²SCAN's and PBEsol's bands differed by up to about 0.8 eV, either way. On r²SCAN's its γ was lower in 9 of 10 metals, typically by 15%, and so further below measurement in 8. On r²SCAN's bands over a third of the high-spin oxides of Mn, Fe and Co didn't settle, and so got no values. On PBEsol's, the fluoride MnF₂'s gap is 2 to 4 eV too narrow. Quantum ESPRESSO gives the bands and U. TRIQS gives the orbitals and lattice sums, and w2dynamics the Monte Carlo, which TRIQS repeats. Our own scripts run the loop, fit the self-energy, and derive gaps, masses and γ.", "caveats": ["A broad band may give none, though it holds many states. The gap is found from a self-energy that is continued from imaginary frequencies, so gaps that differ by under about 0.4 eV may differ only by noise.", "Hund's coupling, the double counting and the use of a U on anions were chosen here to suit measured gaps, masses and heat capacities, perhaps including this crystal's."]}, "structure": {"cell": {"a": 9.578, "c": 7.6}, "sites": [["Gd", "3a", 0, 0, 0], ["Fe", "9d", 0.5488, 0, 0], ["B", "3b", 0, 0, 0.5], ["B", "9e", 0.4489, 0, 0.5], ["O", "9e", 0.5923, 0, 0.5], ["O", "9e", 0.8562, 0, 0.5], ["O", "18f", 0.0237, 0.2112, 0.1826]], "relaxed_in": "r²SCAN+U (U = 2.5 eV on Fe)", "starting_structure": "a measured one from the Crystallography Open Database"}, "values": {"paramagnet's_state_by_DMFT_(insulator_semimetal_bad_metal_damped_metal_or_Fermi_liquid)": "insulator", "paramagnet's_gap_by_DMFT_in_eV": 4.6, "magnetic_ions'_share_of_the_states_at_the_poorer_edge_of_the_gap_by_DMFT_taken_as_0_if_there_is_no_gap_or_a_wide_band_sets_it_in_%": 43, "mass_enhancement_by_DMFT": null, "electronic_heat_capacity_coefficient_γ_by_DMFT_per_formula_unit_in_mJ/(mol_K²)": null, "paramagnet's_largest_lasting_local_moment_along_one_axis_by_DMFT_in_μB": 4.7, "largest_instantaneous_local_moment_along_one_axis_by_DMFT_in_μB": 4.75}, "notes_on_the_results": {"notes": ["The paramagnet is an insulator, with a gap of 4.6 eV, where the bands have none. In their nearest 0.5 eV, the main bodies of states are 43% Fe d on the filled side and 93% Fe d on the empty one.", "Fe's d shell holds 5.26 electrons with its share of the bonds (6.09 in the bands), and that number fluctuates by ±0.48. Electrons in each orbital, lowest level first: t₂g 1.02; t₂g 1.02; t₂g 1.02; eg 1.10; eg 1.10.", "Fe's moment is 4.75 μB at any instant, as a root mean square along one axis, and 4.72 μB of that lasts rather than being screened. Its d states peak at about −4.5, −2.6 and +2.4 eV from the middle of the gap. Peaks that lie over 1 eV away are rough, and may merge. A broad band may give none, though it holds many states. The gap is found from a self-energy that is continued from imaginary frequencies, so gaps that differ by under about 0.4 eV may differ only by noise."]}, "run_times": {"this_calculation": ["Quantum ESPRESSO, DFPT@PBEsol linear-response Hubbard U with its ground state (20 atoms, 1 perturbed atom, coarse k- and q-meshes): 2.4 min on 16 vCPUs (AMD EPYC)."]}}